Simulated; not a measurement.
{"formula": "Ga(OH)3", "space_group": "R-3", "property": "orbital make-up of the electronic states", "method": {"name": "r²SCAN, with Löwdin's projections of the states", "program": "our DFT code", "known_error": "In our tests on 61 crystals, our DFT code and VASP agreed within 0.05 eV on a centre and 1 point on a share nine times in ten, but another choice of orbitals often changes a share by 10 to 60% of itself, and typically moves a centre by 0.1 eV, or by 0.3 for an early metal's d and 0.7 for a metal's p."}, "notes": ["Our DFT code projects the states on free atoms' orbitals, made orthogonal by Löwdin's method, and our own script averages over energy, so counts and shares are approximate.", "A shell's centre is the mean energy of the middle 80% of its filled states, over all its element's atoms, and its marks are the means around their 10% and 90% points. Its count includes its share of the bonds, so a formally empty shell has one too.", "What a shell has below the lowest energy that is counted, as in the 2s bands of N, O and F, is left out, so its count can be short.", "Energies are from the valence-band top, and states are counted down to −12 eV, or −17 for Ga 4s. A shell may have gaps between its marks, so its centre is a mean and needn't be a level. Weight in a distant band can pull a mark far out, and the centre too.", "The shares of the highest filled and the lowest empty state are means over any states that are degenerate with them. Those within 0.3 eV can differ, since a flatter band nearby can outweigh that state.", "The rest of the states lies in shells that aren't named, such as most elements' outer s, or in no orbital, as between the atoms.", "The remaining notes are on the crystal's structure and ground state.", "The gap in r²SCAN is typically 20 to 30% too narrow, by our tests."], "values": {"filled_shells": {"Ga 4s": {"electrons_per_atom": 0.5, "centre_eV": -5.83, "lower_mark_eV": -6.5, "upper_mark_eV": -3.6}, "Ga 4p": {"electrons_per_atom": 0.8, "centre_eV": -3.52, "lower_mark_eV": -5.8, "upper_mark_eV": -1.3}, "O 2p": {"electrons_per_atom": 5.0, "centre_eV": -2.48, "lower_mark_eV": -5.8, "upper_mark_eV": -0.2}, "H 1s": {"electrons_per_atom": 0.3, "centre_eV": -5.06, "lower_mark_eV": -6.2, "upper_mark_eV": -3.2}}, "shares_within_0.3_eV_of_the_valence_band_top_percent": {"O 2p": 97, "the rest": 2}, "shares_within_0.3_eV_of_the_conduction_band_bottom_percent": {"Ga 4s": 44, "H 1s": 17, "O 2p": 5, "Ga 4p": 2, "the rest": 33}, "shares_of_the_highest_filled_state_percent": {"O 2p": 98, "the rest": 2}, "shares_of_the_lowest_empty_state_percent": {"Ga 4s": 45, "H 1s": 19, "O 2p": 2, "the rest": 34}}, "structure": {"cell": {"a": 10.582, "c": 6.396}, "sites": [["Ga", "3a", 0, 0, 0], ["Ga", "9e", 0.5, 0, 0], ["O", "18f", 0.0168, 0.1622, 0.1773], ["O", "18f", 0.0477, 0.2719, 0.5888], ["H", "18f", 0.0269, 0.6047, 0.6572], ["H", "18f", 0.069, 0.8851, 0.7292]], "relaxed_in": "r²SCAN", "starting_structure": "a calculated one from the Materials Project"}, "ground_state": {"method": "r²SCAN", "program": "our DFT code", "energy_above_hull_meV_per_atom": 0, "magnetic_order": "none"}, "run_times": {"this_property": ["Our DFT code, r²SCAN single point with density of states (28 atoms, 5×5×5 k-mesh, 11×11×11 k-mesh for the density of states): 39 s on 16 vCPUs (Intel Xeon)."]}}